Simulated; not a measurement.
{"formula": "CeIrGe3", "space_group": "I4mm", "property": "Mössbauer parameters", "of": {"nucleus": "193Ir"}, "method": {"name": "r²SCAN", "program": "dft", "known_error": "These runs use the DFT code's usual PAW data, as the ground state did."}, "notes": ["The hyperfine field rests on the calculated magnetic order, leaves out its orbital and dipolar parts, which can be as large, and isn't given as a value. It has hardly been tested at this nucleus, and may be several times off.", "Spin–orbit coupling is left out, which can move the gradients at and beside Ce and Ir. In our tests it moved some heavy elements' by next to nothing, and Bi's in Bi₂Se₃ by over half.", "The gradients are those of the magnetic state, whose order, uneven filling of the orbitals or slight distortion can give a site a gradient or an asymmetry that the structure's symmetry forbids.", "The remaining notes are on the crystal's structure and ground state.", "r²SCAN leaves the 4f electron of trivalent Ce at the Fermi level, which can make an insulator a metal. A partly filled 4f shell has several states in r²SCAN, and a calculation can end in one that is up to 0.1 eV per atom above the lowest.", "r²SCAN can give a metal moments that are too large, or that the real one lacks, and can choose the wrong order."], "structure": {"cell": {"a": 4.419, "c": 10.062}, "sites": [["Ce", "2a", 0, 0, 0], ["Ir", "2a", 0, 0, 0.3387], ["Ge", "2a", 0, 0, 0.5767], ["Ge", "4b", 0, 0.5, 0.2346]], "relaxed_in": "r²SCAN", "starting_structure": "a calculated one from the Materials Project"}, "values": {"sites": {"Ir": {"isomer_shift_mm_per_s": 0.07, "quadrupole_splitting_mm_per_s": -1.7, "Vzz_1e21_V_per_m2": -11.0, "asymmetry": 0.0, "Vzz_axis": "along c (towards a neighbouring Ge)", "contact_hyperfine_field_T": null}}}, "ground_state": {"method": "r²SCAN", "program": "dft", "energy_above_hull_meV_per_atom": 0, "magnetic_order": "antiferromagnetic"}, "notes_on_the_results": {"notes": ["The parameters are for atoms at rest. Velocities are for the γ ray of 73 keV. The splitting has the sign of eQVzz, for the ground level's tabulated quadrupole moment Q of +751 mb (Stone, IAEA, INDC(NDS)-0833, 2021).", "At Ir the calculation gives a contact hyperfine field of size 0.1 T.", "By Löwdin's projections in the DFT code, Ir's d orbitals hold 8.08 electrons, and dxy + dx²−y² − (dxz + dyz)/2 − dz² is −0.07, with z along the axis of Vzz. These counts move charge from anions to cations, so they compare only between sites with like neighbours, and to about 0.03 electron. A positive imbalance makes Vzz more positive, but uneven p orbitals, which aren't counted, often outweigh it.", "The isomer shift is against Ir metal, from the density at the nucleus by a straight line that is fitted to the measured shifts of 7 sites. So few sites make the known error itself unsure, and five of them are complex ions, which we calculated in salts of our own choice."]}, "run_times": {"this_property": ["r²SCAN single point with electric field gradients (10 atoms, 2,304 k-points, spin-polarised): 5.8 min on 16 vCPUs (Intel Xeon).", "r²SCAN single point with electric field gradients on a coarser k-mesh as a check (10 atoms, 960 k-points, spin-polarised): 2.0 min on 16 vCPUs (Intel Xeon).", "r²SCAN single point (10 atoms, 512 k-points, spin-polarised): 3.1 min on 16 vCPUs (AMD EPYC).", "Together these used 2.9 vCPU-hours."]}}